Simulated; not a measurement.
{"formula": "C36H34O2", "space_group": "P-1", "property": "spin–orbit splittings at the band edges", "method": {"name": "r²SCAN with spin–orbit coupling", "program": "dft", "known_error": "In our tests on 11 semiconductors with no atom heavier than tellurium, r²SCAN's split-off energies were typically 5% under the measured ones (in Carrier and Wei, arXiv:cond-mat/0403409), while its gaps are usually too narrow, and its spin splittings have had only one test against measurement (Sakano et al., arXiv:1205.3005)."}, "notes": ["The bands, and so the gap, were made self-consistent with spin–orbit coupling, with no atom moved.", "The crystal has an inversion, which with time reversal keeps every level twofold, so no band's spins are split.", "Coordinates of k are in the reciprocal axes of the conventional cell."], "caution": "The crystal's structure or ground state is in some doubt; see the notes after the results.", "structure": {"cell": {"a": 4.963, "b": 8.975, "c": 15.194, "alpha": 72.95, "beta": 82.32, "gamma": 77.32}, "sites": [["C", "2i", -0.0474, 0.1327, 0.2028], ["C", "2i", 0.0285, 0.6555, 0.9447], ["C", "2i", 0.0735, 0.0264, 0.7404], ["C", "2i", 0.0539, 0.8165, 0.8893], ["C", "2i", 0.052, 0.7586, 0.3957], ["C", "2i", 0.0976, 0.3347, 0.6305], ["C", "2i", 0.0611, 0.9125, 0.3419], ["C", "2i", 0.2262, 0.1191, 0.7656], ["C", "2i", 0.1878, 0.3651, 0.9852], ["C", "2i", 0.2374, 0.272, 0.7103], ["C", "2i", 0.2187, 0.5216, 0.9297], ["C", "2i", 0.3302, 0.7803, 0.5069], ["C", "2i", 0.3869, 0.2329, 0.9699], ["C", "2i", 0.3609, 0.5942, 0.1479], ["C", "2i", 0.3615, 0.2421, 0.3708], ["C", "2i", 0.3958, 0.7481, 0.0953], ["C", "2i", 0.4524, 0.536, 0.8646], ["C", "2i", 0.4657, 0.6724, 0.5922], ["H", "2i", -0.0101, 0.2137, 0.239], ["H", "2i", 0.1076, 0.4528, 0.5863], ["H", "2i", 0.0717, 0.9001, 0.9267], ["H", "2i", 0.1791, 0.9851, 0.3607], ["H", "2i", 0.1873, 0.8836, 0.5221], ["H", "2i", 0.1824, 0.5807, 0.1971], ["H", "2i", 0.2144, 0.1903, 0.4251], ["H", "2i", 0.3409, 0.0706, 0.8268], ["H", "2i", 0.2457, 0.8501, 0.1063], ["H", "2i", 0.3595, 0.3424, 0.7296], ["H", "2i", 0.3062, 0.6299, 0.645], ["H", "2i", 0.2427, 0.3244, 0.3148], ["H", "2i", 0.3665, 0.1152, 0.0127], ["H", "2i", 0.4869, 0.8238, 0.4531], ["H", "2i", 0.4052, 0.4318, 0.4256], ["H", "2i", 0.4841, 0.6538, 0.826], ["H", "2i", 0.4915, 0.1469, 0.3444], ["O", "2i", 0.1814, 0.6893, 0.475]], "relaxed_in": "r²SCAN+rVV10", "starting_structure": "a measured one from the Crystallography Open Database"}, "values": {"r²SCAN_gap_without_the_coupling_eV": 1.87, "r²SCAN_gap_with_the_coupling_eV": 1.87, "valence_top_at": "zone-boundary point k = (0.5, 0.5, 0.5)", "conduction_bottom_at": "zone-boundary point k = (0, 0.5, 0)", "valence_spin_splitting_meV": 0, "valence_spin_splitting_coefficient_α_eV_Å": 0, "conduction_spin_splitting_meV": 0, "conduction_spin_splitting_coefficient_α_eV_Å": 0}, "ground_state": {"method": "r²SCAN+rVV10", "program": "dft", "energy_above_hull_meV_per_atom": 159, "magnetic_order": "none"}, "notes_on_the_results": {"notes": ["Without the coupling, neither edge is a threefold level that lies clear of the other bands, so no split-off energy is given.", "The remaining notes are on the crystal's structure and ground state.", "Its volume ends 7% smaller and its cell's a ends 9% shorter than in the measured structure from which it began. The calculation leaves out thermal and zero-point expansion.", "In our tests on crystals of molecules, so narrow a gap in r²SCAN+rVV10 was typically 25 to 40% narrower than HSE06's, which may itself be too narrow."]}, "run_times": {"this_property": ["r²SCAN single point, 2 runs (72 atoms): 5 s (24 k-points) and 25 s (64 k-points) on 16 vCPUs.", "r²SCAN single point with band energies, 2 runs (72 atoms, 24 k-points): 12 s (bands at 76 k-points) and 15 s (bands at 51 k-points) on 16 vCPUs.", "r²SCAN+SOC single point with band energies (72 atoms, 24 k-points, with a search for the band edges over many further k-points): 34 s on 16 vCPUs (Intel Xeon).", "Together these used 24 vCPU-minutes."]}}